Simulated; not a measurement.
{"formula": "Pd3Pt4Au2", "space_group": "P3m1", "property": "Mössbauer parameters", "of": {"nucleus": "197Au"}, "method": {"name": "r²SCAN", "program": "dft", "known_error": "Those of linear gold(I) were 11 to 38% too small, and those of square-planar gold(III) up to 1.9 mm/s off, most of all where the measured one is near zero. These runs use the DFT code's usual PAW data, as the ground state did."}, "notes": ["The hyperfine field rests on the calculated magnetic order, leaves out its orbital and dipolar parts, which can be as large, and isn't given as a value. It has hardly been tested at this nucleus, and may be several times off.", "Spin–orbit coupling is left out, which can move the gradients at and beside Pt and Au. In our tests it moved some heavy elements' by next to nothing, and Bi's in Bi₂Se₃ by over half.", "The gradients are those of the magnetic state, whose order, uneven filling of the orbitals or slight distortion can give a site a gradient or an asymmetry that the structure's symmetry forbids."], "caution": "The crystal's structure or ground state is in some doubt; see the notes after the results.", "structure": {"cell": {"a": 2.757, "c": 21.663}, "sites": [["Pd", "1a", 0, 0, 0], ["Pd", "1a", 0, 0, 0.3442], ["Pd", "1b", "1/3", "2/3", 0.6676], ["Pt", "1a", 0, 0, 0.5605], ["Pt", "1a", 0, 0, 0.7754], ["Pt", "1b", "1/3", "2/3", 0.2369], ["Pt", "1b", "1/3", "2/3", 0.4514], ["Au", "1b", "1/3", "2/3", 0.1106], ["Au", "1b", "1/3", "2/3", 0.8895]], "relaxed_in": "r²SCAN", "starting_structure": "a calculated one from the Alexandria database"}, "values": {"sites": {"Au1": {"isomer_shift_mm_per_s": null, "quadrupole_splitting_mm_per_s": 0.37, "Vzz_1e21_V_per_m2": 3.5, "asymmetry": 0, "Vzz_axis": "along c (towards a neighbouring Pt)", "contact_hyperfine_field_T": null}, "Au2": {"isomer_shift_mm_per_s": null, "quadrupole_splitting_mm_per_s": 0.31, "Vzz_1e21_V_per_m2": 2.95, "asymmetry": 0, "Vzz_axis": "along c", "contact_hyperfine_field_T": null}}}, "ground_state": {"method": "r²SCAN", "program": "dft", "energy_above_hull_meV_per_atom": 98, "magnetic_order": "ferromagnetic", "kind_of_order_is_decided_in_this_method": false}, "notes_on_the_results": {"notes": ["The parameters are for atoms at rest. Velocities are for the γ ray of 77.3 keV. The splitting has the sign of eQVzz, for the ground level's tabulated quadrupole moment Q of +547 mb (Stone, IAEA, INDC(NDS)-0833, 2021). A site's number counts its element's sites in the structure's order.", "At Au1 the isomer shift comes out as +0.32 mm/s.", "At Au1 the calculation gives a contact hyperfine field of −1.6 T, counted as positive along the crystal's net spin moment.", "At Au2 the isomer shift comes out as −0.41 mm/s.", "At Au2 the calculation gives a contact hyperfine field of −1.8 T, counted as positive along the crystal's net spin moment.", "By Löwdin's projections in the DFT code, Au1's d orbitals hold 9.73 electrons, and dxy + dx²−y² − (dxz + dyz)/2 − dz² is 0.00, with z along the axis of Vzz; Au2's d orbitals hold 9.74 electrons, and dxy + dx²−y² − (dxz + dyz)/2 − dz² is −0.01, with z along the axis of Vzz. These counts move charge from anions to cations, so they compare only between sites with like neighbours, and to about 0.03 electron. A positive imbalance makes Vzz more positive, but uneven p orbitals, which aren't counted, often outweigh it.", "The isomer shift is against a source in Pt, from the density at the nucleus by a straight line that is fitted to the measured shifts of 12 sites. It misses those by nearly a fifth of their range, so the shift isn't given as a value.", "The remaining notes are on the crystal's structure and ground state.", "The magnetic order is undecided, since the lowest states are too close to rank with confidence. DFT often gives a metal weak moments that the real one lacks, so this one's may not be real.", "Spin–orbit coupling takes the ground state's largest spin moment from 0.38 to 0.26 μB."]}, "run_times": {"this_property": ["r²SCAN single point with electric field gradients (9 atoms, 3,468 k-points, spin-polarised): 3.7 min on 16 vCPUs (Intel Xeon).", "r²SCAN single point with electric field gradients on a coarser k-mesh as a check (9 atoms, 1,521 k-points, spin-polarised): 1.9 min on 16 vCPUs (Intel Xeon).", "r²SCAN single point (9 atoms, 882 k-points, spin-polarised): 41 s on 16 vCPUs (AMD EPYC).", "Together these used 1.7 vCPU-hours."]}}